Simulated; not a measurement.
{"formula": "Y2MnAl3", "space_group": "P6_3/mmc", "property": "magnetocrystalline anisotropy and orbital moments", "method": {"name": "r²SCAN with spin–orbit coupling, in the projected form, by second variation, summed by tetrahedra", "program": "dft", "known_error": "On 20 ferromagnetic metals in our tests, given their measured structures and orders, it had the measured easy direction for 16 and the anisotropy constant within a factor of two for 10, but another order can reverse its sign. r²SCAN has no unique form for spins that can tilt. On 60 random magnets with small cells, in the DFT code but with smearing, older PAW data and coarser k-meshes, the spin–orbit part in its multicollinear form, which we trust less, differed from the projected form's by a median of 21%, and had the other sign for 6. In the projected form, second variation came within 10% of self-consistent runs for 56 of the 58 of those that had both."}, "notes": ["The anisotropy is for 0 K, and includes the dipolar energy. We haven't tested the orbital moments against measurements.", "The remaining notes are on the crystal's structure and ground state.", "r²SCAN can give a metal moments that are too large, or that the real one lacks, and can choose the wrong order."], "structure": {"cell": {"a": 5.611, "c": 8.861}, "sites": [["Y", "4f", "1/3", "2/3", 0.061], ["Mn", "2a", 0, 0, 0], ["Al", "6h", 0.8323, 0.6646, 0.25]], "relaxed_in": "r²SCAN", "starting_structure": "a calculated one from the Alexandria database"}, "values": {"anisotropy_constant_MJ_per_m3": -0.066, "anisotropy_energy_meV_per_magnetic_atom": -0.049, "easy_plane_at_right_angles_to": "c", "direction_is_clear_of_the_k_point_error": true, "field_that_turns_it_out_of_the_plane_T": 0.47, "spin_magnetisation_T": 0.35, "orbital_moments_μB": {"spins along c": {"Mn": 0.006}, "spins along a": {"Mn": 0.009}}}, "ground_state": {"method": "r²SCAN", "program": "dft", "energy_above_hull_meV_per_atom": 0, "magnetic_order": "ferromagnetic"}, "notes_on_the_results": {"notes": ["Spin–orbit coupling is added to the collinear state by second variation. In r²SCAN the spin moments within atomic spheres are Y −0.04, Mn 3.79, Al −0.05 μB.", "The spins lie in the plane at right angles to c. Along c they cost 0.049 meV per magnetic atom more, so K = −0.066 MJ/m³, to within about 0.003 from the k-points and how they are summed.", "In meV per magnetic atom, the energy along a less that along c is made of −0.059 from spin–orbit coupling in second variation with smearing, −0.004 from removing the smearing and +0.014 from the dipolar fields between the atoms (without a sample's shape). Half the change in each element's spin–orbit energy is Y −0.013, Mn −0.051, Al +0.004. That splits what two elements cause together equally between them, and would add up to the first part if second order were exact.", "Orbital moments are means over a site's atoms, projected on orthogonalised (Löwdin) atomic orbitals, in second variation, and positive where parallel to the atom's spin.", "As a magnet it has no easy axis, and so no magnetic hardness.", "The dipolar part is summed over the spin density of the run without spin–orbit coupling. It leaves out each atom's field on itself, taking an atom to be all the points that lie nearest to it. With touching spheres as the atoms, it would be +0.013 meV per magnetic atom, in place of +0.014.", "In its projected form, r²SCAN sees the spin density only along the direction that is being tested, so a tilt of the spins away from that direction has no exchange field.", "The finest k-mesh has 1,960 points. The directions' energies are summed on it by tetrahedra, which have no smearing but converge more slowly with the k-mesh. The density, the spin and orbital moments and the elements' shares have a Gaussian smearing of 0.1 eV. The PAW data and the cutoff, of 528 eV, are the defaults of the DFT code."]}, "run_times": {"this_property": ["r²SCAN single point (12 atoms, 245 k-points, spin-polarised): 24 s on 4 vCPUs (Intel Xeon).", "NumPy and SciPy, dipolar sum over the spin density: 9 s on 4 vCPUs (Intel Xeon).", "r²SCAN single point with force-theorem magnetic anisotropy, continued from the converged state (12 atoms, 245 k-points, 1,960-point k-mesh for the non-self-consistent bands, spin-polarised): 2.6 min on 4 vCPUs (Intel Xeon).", "Together these used 13 vCPU-minutes."]}}